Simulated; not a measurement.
{"series": "A molecule breaks one of a surface atom's bonds (the etchant: H₂O; the surface: β-Si₃N₄(0001) with 6.0 NH₂ and 6.0 NH per nm²; the site: 1; the bond: to *N (a back bond); the atom's end groups: (OH)₂; the atom's bonds to the solid: 2; the earlier steps: 1 × H₂O)", "what_changes": "the proton's relay", "about": "These values are gathered from the members' own records, and the series may have further members that aren't given here. A pair of members is compared in the methods that have both. The methods disagree on it if two put it in opposite orders, each by more than any stated margin, and it's otherwise too close to tell if one is within that margin. Signs are counted likewise. A percentage is null where the mean size is within the margin. Agreement between methods doesn't show that they're right.", "quantities": [{"quantity": "the adsorption energy, in eV", "methods_and_checks": ["Plane-wave PAW DFT on slabs in the DFT code, with no zero-point terms. A learned potential proposed the structures, r²SCAN+rVV10 converged them, and any other method is a single point on those. Where 17 saddles from the same search were set against experiments, mostly for small molecules on silicon and metals, r²SCAN+rVV10's energy from the gas was off by 0.38 eV on average (70% of their mean size), and too low in 16. Against seven measured activation energies of eliminations from silanes, halodisilanes and germanes in the gas, r²SCAN+rVV10 with zero-point terms was off by 0.18 eV on average (8%), and missed our mark on the changes between like reactions (0.28 eV off, or about 100% of their mean size). On those molecules ωB97M-V (7%) and CCSD(T) (5%) met our marks. The highest step of one atom's removal didn't predict the measured activation energies of eight whole etches of Si and SiO₂, and missed our mark. Three of those, all by halogens or their atoms, had a stage for which no path to a stable product was found, and the other five were off by 0.8 eV on average (about 80%). RPBE has no dispersion term, so can put a state that dispersion binds, as it does a large adsorbed molecule, far too high. The methods' agreement is therefore also counted without it. A value “on a cluster” is a hybrid's on the slab, corrected to the named method on a cluster that is cut from it, and so isn't independent of that hybrid's."], "members": [{"member": "NH₃", "note": "Its own record lists a doubt. Its path starts with one bond already parted, for which no saddle was located. In its product the site's dative bond has parted too.", "r²SCAN+rVV10": -1.02, "CCSD(T) on a cluster": -0.92, "HSE06-D3(BJ)": -0.97, "rev-vdW-DF2": -0.91, "RPBE": -0.23, "ωB97M-V": -0.93}, {"member": "none", "note": "Its own record lists a doubt. In its product the site's dative bond has parted too.", "r²SCAN+rVV10": -0.59, "CCSD(T) on a cluster": -0.55, "HSE06-D3(BJ)": -0.56, "rev-vdW-DF2": -0.55, "RPBE": -0.25, "ωB97M-V": -0.55}], "agreement": {"margin": 0.03, "all methods but CCSD(T) on a cluster and RPBE": {"on_each_member's_sign": {"agree": 2, "disagree": 0}, "on_each_pair's_order": {"agree": 1, "disagree": 0}}, "all methods": {"on_each_member's_sign": {"agree": 2, "disagree": 0}, "on_each_pair's_order": {"agree": 0, "disagree": 0, "too_close_to_tell": 1}}, "HSE06-D3(BJ) against r²SCAN+rVV10": {"on_each_member's_sign": {"agree": 2, "disagree": 0}, "on_each_pair's_order": {"agree": 1, "disagree": 0}, "mean_difference": 0.04, "mean_absolute_difference_as_percent_of_the_mean_size": 5.0, "mean_absolute_difference_in_changes_between_members_as_percent_of_their_mean_size": 4.7}, "rev-vdW-DF2 against r²SCAN+rVV10": {"on_each_member's_sign": {"agree": 2, "disagree": 0}, "on_each_pair's_order": {"agree": 1, "disagree": 0}, "mean_difference": 0.075, "mean_absolute_difference_as_percent_of_the_mean_size": 9.3, "mean_absolute_difference_in_changes_between_members_as_percent_of_their_mean_size": 16.3}, "ωB97M-V against r²SCAN+rVV10": {"on_each_member's_sign": {"agree": 2, "disagree": 0}, "on_each_pair's_order": {"agree": 1, "disagree": 0}, "mean_difference": 0.065, "mean_absolute_difference_as_percent_of_the_mean_size": 8.1, "mean_absolute_difference_in_changes_between_members_as_percent_of_their_mean_size": 11.6}, "CCSD(T) on a cluster against r²SCAN+rVV10": {"on_each_member's_sign": {"agree": 2, "disagree": 0}, "on_each_pair's_order": {"agree": 1, "disagree": 0}, "mean_difference": 0.07, "mean_absolute_difference_as_percent_of_the_mean_size": 8.7, "mean_absolute_difference_in_changes_between_members_as_percent_of_their_mean_size": 14.0}, "RPBE against r²SCAN+rVV10": {"on_each_member's_sign": {"agree": 2, "disagree": 0}, "on_each_pair's_order": {"agree": 0, "disagree": 0, "too_close_to_tell": 1}, "mean_difference": 0.565, "mean_absolute_difference_as_percent_of_the_mean_size": 70.2, "mean_absolute_difference_in_changes_between_members_as_percent_of_their_mean_size": 104.7}}}, {"quantity": "the reaction energy, in eV", "methods_and_checks": ["Plane-wave PAW DFT on slabs in the DFT code, with no zero-point terms. A learned potential proposed the structures, r²SCAN+rVV10 converged them, and any other method is a single point on those. Where 17 saddles from the same search were set against experiments, mostly for small molecules on silicon and metals, r²SCAN+rVV10's energy from the gas was off by 0.38 eV on average (70% of their mean size), and too low in 16. Against seven measured activation energies of eliminations from silanes, halodisilanes and germanes in the gas, r²SCAN+rVV10 with zero-point terms was off by 0.18 eV on average (8%), and missed our mark on the changes between like reactions (0.28 eV off, or about 100% of their mean size). On those molecules ωB97M-V (7%) and CCSD(T) (5%) met our marks. The highest step of one atom's removal didn't predict the measured activation energies of eight whole etches of Si and SiO₂, and missed our mark. Three of those, all by halogens or their atoms, had a stage for which no path to a stable product was found, and the other five were off by 0.8 eV on average (about 80%). RPBE has no dispersion term, so can put a state that dispersion binds, as it does a large adsorbed molecule, far too high. The methods' agreement is therefore also counted without it. A value “on a cluster” is a hybrid's on the slab, corrected to the named method on a cluster that is cut from it, and so isn't independent of that hybrid's. A relay comes back unchanged, so it can't change this energy. Any differences here only show which forms of the surface and the product each case's search found."], "members": [{"member": "NH₃", "note": "Its own record lists a doubt. It's to the lowest product found. The path's own is -1.65 eV in r²SCAN+rVV10. The lowest product also has Si85–N99 parted, which its energy includes.", "r²SCAN+rVV10": -1.68, "CCSD(T) on a cluster": -1.61, "HSE06-D3(BJ)": -1.47, "rev-vdW-DF2": -1.52, "RPBE": -1.49, "ωB97M-V": -1.64}, {"member": "none", "note": "Its own record lists a doubt. It's to the lowest product found. The path's own is -1.56 eV in r²SCAN+rVV10. The lowest product also has Si85–N99 parted, which its energy includes.", "r²SCAN+rVV10": -1.68, "CCSD(T) on a cluster": -1.61, "HSE06-D3(BJ)": -1.47, "rev-vdW-DF2": -1.52, "RPBE": -1.48, "ωB97M-V": -1.64}], "agreement": {"margin": 0.03, "all methods but CCSD(T) on a cluster and RPBE": {"on_each_member's_sign": {"agree": 2, "disagree": 0}, "on_each_pair's_order": {"agree": 0, "disagree": 0, "too_close_to_tell": 1}}, "all methods": {"on_each_member's_sign": {"agree": 2, "disagree": 0}, "on_each_pair's_order": {"agree": 0, "disagree": 0, "too_close_to_tell": 1}}, "HSE06-D3(BJ) against r²SCAN+rVV10": {"on_each_member's_sign": {"agree": 2, "disagree": 0}, "on_each_pair's_order": {"agree": 0, "disagree": 0, "too_close_to_tell": 1}, "mean_difference": 0.21, "mean_absolute_difference_as_percent_of_the_mean_size": 12.5, "mean_absolute_difference_in_changes_between_members_as_percent_of_their_mean_size": null}, "rev-vdW-DF2 against r²SCAN+rVV10": {"on_each_member's_sign": {"agree": 2, "disagree": 0}, "on_each_pair's_order": {"agree": 0, "disagree": 0, "too_close_to_tell": 1}, "mean_difference": 0.16, "mean_absolute_difference_as_percent_of_the_mean_size": 9.5, "mean_absolute_difference_in_changes_between_members_as_percent_of_their_mean_size": null}, "ωB97M-V against r²SCAN+rVV10": {"on_each_member's_sign": {"agree": 2, "disagree": 0}, "on_each_pair's_order": {"agree": 0, "disagree": 0, "too_close_to_tell": 1}, "mean_difference": 0.04, "mean_absolute_difference_as_percent_of_the_mean_size": 2.4, "mean_absolute_difference_in_changes_between_members_as_percent_of_their_mean_size": null}, "CCSD(T) on a cluster against r²SCAN+rVV10": {"on_each_member's_sign": {"agree": 2, "disagree": 0}, "on_each_pair's_order": {"agree": 0, "disagree": 0, "too_close_to_tell": 1}, "mean_difference": 0.07, "mean_absolute_difference_as_percent_of_the_mean_size": 4.2, "mean_absolute_difference_in_changes_between_members_as_percent_of_their_mean_size": null}, "RPBE against r²SCAN+rVV10": {"on_each_member's_sign": {"agree": 2, "disagree": 0}, "on_each_pair's_order": {"agree": 0, "disagree": 0, "too_close_to_tell": 1}, "mean_difference": 0.195, "mean_absolute_difference_as_percent_of_the_mean_size": 11.6, "mean_absolute_difference_in_changes_between_members_as_percent_of_their_mean_size": null}}}]}